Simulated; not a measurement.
{"formula": "C14H8CuF4N4O4", "space_group": "P-1", "property": "refractive index and optical absorption", "method": {"name": "r²SCAN+rVV10 by independent particles, moved to HSE06's gap, without excitons, local fields, phonons or spin–orbit coupling", "program": "dft", "known_error": "We have no test on magnets, and in our tests on 54 other crystals with direct gaps over 1.2 eV, it missed the refractive index measured below the gap by 3% on average."}, "notes": ["In a magnet one shift for all transitions is crude, and those within an ion's own shell, which colour many such crystals, are missing. Local fields would lower the index and the absorption most for light polarised perpendicular to its chains.", "The onsets share the error of HSE06's gap. In our tests on nine magnetic oxides of copper, HSE06's gap was always wider than the measured one, by 1.4 eV on average.", "Coordinates of k are in the reciprocal axes of the conventional cell.", "The remaining notes are on the crystal's structure and ground state.", "r²SCAN binds monovalent Cu in oxides too weakly against divalent Cu and the metal, by about 0.1 eV for each Cu atom in our test against measurement. So it makes Cu₂O unstable against CuO and Cu, though the real one is stable.", "Without a U, the gap in r²SCAN+rVV10 of a compound with moments on an open d shell can be several times too narrow.", "r²SCAN+rVV10 can choose the wrong magnetic order, or give one to a crystal that really has none."], "caution": "The crystal's structure or ground state is in some doubt; see the notes after the results.", "structure": {"cell": {"a": 7.016, "b": 7.125, "c": 7.538, "alpha": 85.08, "beta": 77.52, "gamma": 78.66}, "sites": [["Cu", "1a", 0, 0, 0], ["C", "2i", -0.0031, 0.2036, 0.6477], ["C", "2i", 0.1757, 0.2901, 0.0348], ["C", "2i", 0.2766, 0.8285, 0.434], ["C", "2i", 0.2784, 0.9043, 0.2614], ["C", "2i", 0.3399, 0.4022, 0.0157], ["C", "2i", 0.4256, 0.4798, 0.8494], ["C", "2i", 0.4175, 0.4248, 0.1655], ["O", "2i", 0.0201, 0.3347, 0.1482], ["O", "2i", 0.216, 0.1488, 0.9318], ["N", "2i", 0.1021, 0.7611, 0.4883], ["N", "2i", 0.106, 0.8839, 0.2115], ["H", "2i", 0.0511, 0.7051, 0.6159], ["H", "2i", 0.1396, 0.2404, 0.6425], ["H", "2i", 0.3837, 0.8134, 0.5195], ["H", "2i", 0.3923, 0.9667, 0.1703], ["F", "2i", 0.3584, 0.4636, 0.6997], ["F", "2i", 0.3422, 0.3502, 0.3295]], "relaxed_in": "r²SCAN+rVV10", "starting_structure": "a measured one from the Crystallography Open Database"}, "values": {"refractive_index_at_long_wavelengths": 1.7, "electronic_permittivity": 2.88, "refractive_index_at_589_nm": 1.73, "refractive_index_at_589_nm_by_polarisation": {"at 37° from b": 1.53, "at 9° from c": 1.79, "at 33° from a": 1.85}, "birefringence_at_long_wavelengths": 0.288, "birefringence_at_589_nm": 0.316, "abbe_number": 31, "onset_of_direct_absorption_at_1_per_μm_eV": 4.07, "onset_above_band_gap_eV": 0.34, "onset_of_direct_absorption_at_10_per_μm_eV": 5.17, "direct_absorption_at_589_nm_per_μm": 0, "efficiency_of_an_ideal_solar_cell_0.5_μm_thick_by_direct_absorption_percent": 0.1}, "ground_state": {"method": "r²SCAN+rVV10", "program": "dft", "energy_above_hull_meV_per_atom": 275, "magnetic_order": "ferromagnetic", "kind_of_order_is_decided_in_this_method": false}, "notes_on_the_results": {"notes": ["Every transition is moved up by 1.55 eV, which makes the least direct gap 3.76 eV, as in HSE06. The band gap in HSE06 is 3.73 eV, and without phonons nothing is absorbed between the two.", "The transition across r²SCAN+rVV10's least direct gap, at a point near k = (0.28, 0.28, 0), is forbidden or nearly so: its Kane energy 2|p|²/m is under 0.01 eV. The first transition at that point whose mean Kane energy is 1 eV or more lies 2.09 eV higher.", "Direct absorption that is under 1 per μm, but can still matter in a thick piece, begins at the least direct gap of 3.76 eV.", "Some polarisation reaches 1 per μm at 4.05 eV, and at 5.31 eV all of them do, a spread of 1.26 eV. The first polarisation lies at 37° from a and the last at 47° from b, 88° apart. In between, the strongest absorption falls back to 1.5 per μm, at 4.35 eV.", "Up to 11 eV, the mean ε₂, smoothed, has peaks of 2.2 at 5.7 eV, 4.4 at 6.8 eV, 3.4 at 7.7 eV and 1.8 at 9.0 eV.", "The remaining notes are on the crystal's structure and ground state.", "Its volume ends 7% smaller than in the measured structure from which it began. The calculation leaves out thermal and zero-point expansion.", "The magnetic order is undecided, since the lowest states are too close to rank with confidence. The spins lie 7.0 Å or more apart and hardly couple, so they would be paramagnetic at all but the lowest temperatures."]}, "run_times": {"this_property": ["HSE06 single point with band energies (35 atoms, 3×3×3 k-mesh, bands at 8 k-points, spin-polarised): 84 s on 16 vCPUs (AMD EPYC).", "r²SCAN+rVV10 single point with independent-particle optics, 2 runs (35 atoms, 120 k-points, spin-polarised): 83 s (1 k-point for the optics, 46 empty bands) and 19 min (87 empty bands) on 16 vCPUs (AMD EPYC).", "Together these used 5.8 vCPU-hours."]}}